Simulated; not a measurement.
{"formula": "AgNiSbS3", "space_group": "P2_12_12_1", "property": "effective masses", "method": {"name": "r²SCAN without spin–orbit coupling or phonons, as the bare bands' conductivity masses, averaged over each edge's carriers at 300 K", "program": "The DFT code and BoltzTraP2 26.3.1", "known_error": "We have no test on the edges of a gap that may lie between d levels, whose masses depend strongly on the functional."}, "notes": ["A carrier's mass is the harmonic mean over directions.", "The distance to the next band is the least at one k-point, among the states within 0.1 eV of the edge.", "Coordinates of k are in the reciprocal axes of the conventional cell.", "The remaining notes are on the crystal's structure and ground state.", "r²SCAN puts Cu's and Ag's filled d levels too high, so such a compound's gap is typically 0.6 to 1.1 eV too narrow, and can close."], "caution": "Some of these results are doubtful; see the notes after them.", "structure": {"cell": {"a": 5.075, "b": 7.727, "c": 13.024}, "sites": [["Ag", "4a", 0.0277, 0.1283, 0.4399], ["Ni", "4a", 0.018, 0.6125, 0.7445], ["Sb", "4a", -0.0054, 0.1524, 0.1333], ["S", "4a", 0.1638, 0.1246, 0.911], ["S", "4a", 0.1952, 0.3563, 0.7097], ["S", "4a", 0.2126, 0.6047, 0.8942]], "relaxed_in": "r²SCAN", "starting_structure": "a calculated one from the Open Quantum Materials Database"}, "values": {"electron_mass_mₑ": 1.3, "electron_masses_by_direction_mₑ": {"along c": 1.2, "along a": 1.3, "along b": 1.6}, "electron_density_of_states_mass_mₑ": 1.8, "effective_density_of_conduction_states_at_300_K_per_cm3": 6.3e+19, "conduction_bottom_at": "near k = (0.38, 0, 0)", "distance_to_the_next_conduction_band_eV": 0.0, "hole_mass_mₑ": 1.6, "hole_masses_by_direction_mₑ": {"along c": 1.1, "along a": 2.0, "along b": 2.1}, "hole_density_of_states_mass_mₑ": 5.4, "effective_density_of_valence_states_at_300_K_per_cm3": 3.1e+20, "valence_top_at": "near k = (0.43, 0.24, 0)", "distance_to_the_next_valence_band_eV": 0.0}, "ground_state": {"method": "r²SCAN", "program": "dft", "energy_above_hull_meV_per_atom": 33, "magnetic_order": "none"}, "notes_on_the_results": {"notes": ["The valence band comes within 0.02 eV of its top at a point near k = (0.27, 0, 0) too.", "HSE06 puts the valence top at zone-boundary point k = (0.5, 0.5, 0), so the holes' masses may differ from these.", "The gap of these bands, 0.69 eV, is well under HSE06's with spin–orbit coupling, 1.71, but HSE06 can overstate the gaps of such compounds, so either may be the nearer."]}, "run_times": {"this_property": ["r²SCAN single point with band energies, 6 runs (24 atoms, 48 k-points): from 19 s (bands at 30 k-points) to 2.5 min (bands at 320 k-points) on 16 vCPUs (AMD EPYC), summing to 9.3 min.", "r²SCAN single point with band energies (24 atoms, 48 k-points, bands at 2 k-points): 41 s on 4 vCPUs (AMD EPYC).", "BoltzTraP2, band interpolation and Boltzmann transport (24 atoms, 10 bands, 612 irreducible k-points): 10 s on 4 vCPUs (Intel Xeon).", "Together these used 2.5 vCPU-hours."]}}